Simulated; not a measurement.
{"material": "amorphous SiO₂/largely crystalline HfO₂ with an oxide layer of 75% W and 25% Nb", "family": "dipole layers between amorphous silica and largely crystalline hafnia", "design": {"dopant": "W", "codopant": "Nb", "share": 25}, "added_cations_1e14_per_cm2": {"Nb": 1.81, "W": 5.44}, "method": "Learned potentials made this structure. NEP89 quenched the two films, and PET-MAD relaxed them, and then, with every mass set to 25 u, melted the middle of the stack at 5000 K, held it at 3200 K for 4.5 ps, cooled it to 1400 K in 9 ps and then to 100 K, and relaxed it. r²SCAN at 500 eV (PAW, Γ point, dipole correction) then relaxed it for up to 12 steps, towards 0.12 eV/Å. Atoms tagged 0 stayed where the potentials put them, and those tagged 2 moved as one body. The undoped stacks' and crystalline oxides' values were calculated beforehand in the DFT code, with the same PAW files. A threshold shift is the vacuum step of a blank, which is the same stack with a layer of HfO₂, less this stack's.", "check_against_measurements": "This method missed its check: for six elements, differences between mean shifts were 0.32 V off, where 0.25 was allowed and predicting no change gives 0.44. That supports a large change's direction, and not its size. The other quantities are unchecked. No measured shift was compared for Nb. No measured shift was compared for W.", "limits": "There is no silicon channel, gate metal or fixed charge, and the layer was put at the interface by hand. The potentials have no explicit long-range electrostatics. PET-MAD's energies favour large dipoles more than r²SCAN's do, so it probably exaggerates differences between layers. The slab's free faces can set its gap. The melt's height is fixed by an assumed volume for each oxide, which the added thickness mostly repeats.", "note": "This is one small glass. Its step scatters from glass to glass by 0.6 to 1.2 V, depending on the layer, so only the mean of many is a prediction. A state's shares are as the DFT code divides it among the atoms, and another division would give other shares.", "zero_of_the_shifts": "The blank only adds HfO₂ to HfO₂, which should shift nothing, yet its vacuum step lies 0.26 ± 0.05 V from that of the stack with no layer, for an unknown cause. So the zero of these shifts is unsure by about that much, and those from the blank were mostly more negative than the measured ones. This layer's mean shift is negative from the blank and positive from the stack with no layer, so the calculation doesn't show which way it moves a threshold.", "threshold_shift_of_all_cells_V": {"mean": -0.154, "standard_error": 0.077, "cells": 127, "mean_from_the_stack_with_no_layer": 0.11}, "r2SCAN": {"vacuum_step_hafnia_less_silica_eV": -1.368, "slab_gap_eV": 3.024, "highest_filled_state_shares": {"Si": 0.0, "O": 0.95, "Hf": 0.04, "W": 0.0, "Nb": 0.0}, "lowest_empty_state_shares": {"Si": 0.0, "O": 0.36, "Hf": 0.01, "W": 0.43, "Nb": 0.19}, "threshold_shift_V": -0.14, "largest_force_left_eV_per_angstrom": 0.108, "dopants": {"Nb": {"effective_coordination_number": 5.22, "oxygen_bond_angstrom": 1.957, "share_of_its_oxygens_on_Si": 0.09, "share_of_its_oxygens_on_Hf": 0.36}, "W": {"effective_coordination_number": 4.6, "oxygen_bond_angstrom": 1.839, "share_of_its_oxygens_on_Si": 0.12, "share_of_its_oxygens_on_Hf": 0.28}}, "Si_O_Si_bridges": 46, "oxygens_on_one_Si": 4, "O_O_bonds": 0}, "structure_from_the_learned_potentials": {"cell_angstrom": [10.5, 10.5, 31.0], "elements": "Si O O O O O O Si O Si O O Si O Si Si O O O O O O O Si O Si Si Si O Si O O Si O Si O O O Si Si O O O O O O Si Si O O O O O O Si Si O O O O O Si Si O O O O Si O Si O Si O Hf Hf O Hf Hf Hf O O Hf Hf O O Hf Hf O Hf O O O O O O O Hf O Hf Hf O O O Hf O O O O O O Hf O O Hf O O O Hf O O O Hf O O O Hf O Hf O O O O O O O Hf Hf O Hf Hf O O O O O O O W O O O O W W O O O Nb Nb O O O O O O W O O W O O O O W O", "tags": "0001010101010001011001101010100111000001011010011110001100101100101111101222212122212212112121222111122122112211111112222221122111212121122121111111111111111111111111111111111", "positions_angstrom": [[4.192, 7.309, 6.503], [10.113, 2.678, 7.179], [5.676, 0.878, 5.381], [4.459, 4.558, 12.352], [7.445, 2.252, 6.886], [4.194, 7.255, 12.428], [2.158, 2.069, 6.657], [5.443, 8.204, 11.995], [2.629, 6.923, 6.275], [1.261, 2.201, 12.648], [1.363, 6.406, 8.603], [2.462, 5.892, 11.04], [7.486, 5.762, 8.837], [6.693, 7.176, 8.724], [5.198, 10.013, 6.2], [8.473, 0.278, 10.065], [8.448, 8.192, 6.636], [7.658, 5.493, 10.413], [8.956, 7.728, 11.367], [10.499, 6.681, 6.236], [5.989, 3.708, 5.513], [3.532, 3.062, 10.516], [0.886, 8.014, 10.662], [3.377, 1.341, 7.453], [8.817, 0.22, 14.228], [1.363, 6.176, 6.976], [10.318, 10.273, 14.08], [5.959, 2.256, 6.263], [5.514, 9.674, 12.63], [1.162, 3.162, 7.339], [6.44, 9.789, 7.221], [6.981, 9.411, 15.889], [1.196, 6.471, 10.221], [9.78, 10.236, 10.883], [8.837, 1.728, 7.483], [5.156, 6.067, 6.143], [8.263, 9.516, 9.039], [6.666, 4.734, 7.883], [5.213, 7.354, 9.341], [10.301, 4.993, 12.397], [4.788, 8.552, 5.597], [5.184, 1.874, 12.017], [4.837, 6.008, 10.158], [4.737, 2.256, 7.363], [7.304, 0.547, 11.192], [1.644, 3.34, 8.894], [6.424, 5.077, 6.289], [6.178, 0.648, 12.38], [6.495, 1.035, 13.916], [2.797, 2.616, 13.014], [0.224, 3.47, 12.675], [8.926, 6.031, 8.154], [8.643, 1.626, 9.091], [3.774, 10.405, 6.869], [4.041, 3.009, 12.043], [8.0, 6.468, 11.683], [4.245, 7.67, 8.1], [7.83, 5.786, 5.788], [5.27, 8.555, 10.409], [1.404, 4.589, 6.652], [0.523, 5.925, 13.568], [10.191, 8.771, 11.478], [8.938, 6.659, 6.643], [8.978, 0.225, 6.871], [0.784, 0.994, 13.591], [2.813, 1.052, 8.95], [0.057, 5.475, 10.866], [2.292, 2.259, 9.896], [1.322, 1.736, 11.074], [3.982, 5.892, 11.547], [6.696, 7.197, 12.296], [8.029, 9.513, 7.429], [2.461, 7.085, 19.867], [9.597, 1.505, 25.193], [4.349, 9.338, 24.092], [0.85, 7.899, 25.616], [6.098, 1.503, 25.193], [0.632, 3.232, 20.195], [9.597, 6.754, 25.192], [4.351, 9.701, 22.075], [2.599, 8.222, 23.799], [7.847, 9.341, 24.095], [2.599, 6.751, 25.189], [2.618, 4.114, 20.124], [0.845, 5.458, 25.558], [0.848, 4.088, 24.09], [9.56, 5.829, 21.466], [7.843, 5.461, 25.565], [2.723, 0.43, 21.557], [0.87, 9.6, 21.888], [7.849, 2.653, 25.619], [9.631, 9.815, 19.782], [6.098, 2.974, 23.803], [6.019, 4.336, 19.982], [7.849, 7.902, 25.619], [4.348, 7.899, 25.618], [7.847, 4.091, 24.093], [3.033, 1.431, 19.48], [7.952, 8.466, 19.92], [6.063, 0.348, 21.472], [9.497, 4.463, 20.036], [2.598, 2.971, 23.798], [4.346, 2.65, 25.617], [4.42, 8.035, 19.437], [7.843, 0.212, 25.567], [9.586, 0.252, 23.608], [4.295, 1.711, 21.772], [1.228, 9.136, 18.273], [0.851, 2.65, 25.617], [2.594, 0.247, 23.607], [2.599, 5.71, 21.401], [7.622, 6.87, 21.199], [0.873, 6.851, 21.781], [4.408, 3.041, 20.3], [8.673, 7.309, 15.171], [9.479, 4.618, 15.74], [7.841, 5.816, 17.146], [0.849, 9.338, 24.091], [9.597, 8.226, 23.804], [6.093, 0.251, 23.607], [0.845, 0.209, 25.56], [4.348, 4.089, 24.09], [2.595, 5.497, 23.606], [7.822, 4.346, 21.96], [0.944, 3.448, 18.168], [6.098, 6.751, 25.192], [6.092, 5.5, 23.606], [6.096, 5.604, 21.538], [2.878, 9.549, 20.04], [0.79, 4.39, 21.913], [4.349, 0.208, 25.563], [3.567, 3.819, 17.29], [6.099, 8.224, 23.804], [4.347, 4.372, 21.97], [9.586, 5.501, 23.606], [7.78, 3.023, 20.287], [9.6, 0.533, 21.429], [9.598, 2.975, 23.804], [2.598, 1.502, 25.19], [0.892, 8.293, 20.291], [4.348, 5.457, 25.562], [7.938, 9.564, 21.788], [5.98, 9.362, 20.089], [1.004, 1.614, 21.432], [3.899, 9.287, 17.77], [3.245, 1.123, 16.895], [8.727, 5.395, 12.696], [7.725, 4.06, 16.611], [8.001, 2.669, 15.419], [4.58, 6.829, 21.094], [4.177, 6.419, 18.082], [1.504, 3.037, 15.482], [4.45, 5.481, 16.588], [2.644, 10.467, 18.268], [7.823, 1.58, 21.752], [8.797, 8.56, 17.741], [1.008, 0.951, 17.683], [10.059, 9.951, 17.356], [7.197, 7.715, 16.684], [0.656, 6.801, 16.354], [9.512, 1.965, 19.956], [9.693, 7.267, 19.974], [5.681, 6.822, 15.973], [5.939, 4.253, 16.21], [6.475, 7.704, 18.462], [10.088, 6.21, 15.174], [0.083, 9.031, 13.037], [7.844, 3.226, 18.129], [7.331, 0.811, 15.552], [6.067, 1.803, 19.964], [8.764, 0.672, 16.951], [6.076, 1.29, 16.614], [0.21, 9.708, 15.61], [2.11, 2.685, 17.022], [3.261, 5.759, 15.41]]}, "structure_after_r2SCAN": {"cell_angstrom": [10.5, 10.5, 31.0], "elements": "Si O O O O O O Si O Si O O Si O Si Si O O O O O O O Si O Si Si Si O Si O O Si O Si O O O Si Si O O O O O O Si Si O O O O O O Si Si O O O O O Si Si O O O O Si O Si O Si O Hf Hf O Hf Hf Hf O O Hf Hf O O Hf Hf O Hf O O O O O O O Hf O Hf Hf O O O Hf O O O O O O Hf O O Hf O O O Hf O O O Hf O O O Hf O Hf O O O O O O O Hf Hf O Hf Hf O O O O O O O W O O O O W W O O O Nb Nb O O O O O O W O O W O O O O W O", "tags": "0001010101010001011001101010100111000001011010011110001100101100101111101222212122212212112121222111122122112211111112222221122111212121122121111111111111111111111111111111111", "positions_angstrom": [[4.192, 7.309, 6.503], [10.113, 2.678, 7.179], [5.676, 0.878, 5.381], [4.565, 4.578, 12.306], [7.445, 2.252, 6.886], [4.264, 7.266, 12.426], [2.158, 2.069, 6.657], [5.504, 8.232, 11.993], [2.629, 6.923, 6.275], [1.373, 2.28, 12.623], [1.363, 6.406, 8.603], [2.511, 5.89, 11.039], [7.486, 5.762, 8.837], [6.693, 7.176, 8.724], [5.198, 10.013, 6.2], [8.518, 0.274, 10.055], [8.448, 8.192, 6.636], [7.712, 5.53, 10.42], [9.057, 7.773, 11.39], [10.499, 6.681, 6.236], [5.989, 3.708, 5.513], [3.632, 3.051, 10.455], [0.972, 8.027, 10.619], [3.377, 1.341, 7.453], [9.068, 0.267, 14.142], [1.363, 6.176, 6.976], [10.576, 10.318, 14.031], [5.959, 2.256, 6.263], [5.599, 9.699, 12.645], [1.162, 3.162, 7.339], [6.44, 9.789, 7.221], [7.393, 9.589, 15.862], [1.251, 6.475, 10.209], [9.862, 10.25, 10.82], [8.837, 1.728, 7.483], [5.156, 6.067, 6.143], [8.263, 9.516, 9.039], [6.666, 4.734, 7.883], [5.213, 7.354, 9.341], [10.394, 5.038, 12.354], [4.788, 8.552, 5.597], [5.288, 1.894, 12.023], [4.863, 6.006, 10.145], [4.737, 2.256, 7.363], [7.387, 0.538, 11.206], [1.644, 3.34, 8.894], [6.424, 5.077, 6.289], [6.276, 0.667, 12.395], [6.693, 1.086, 13.902], [2.908, 2.685, 12.943], [0.315, 3.527, 12.685], [8.926, 6.031, 8.154], [8.643, 1.626, 9.091], [3.774, 10.405, 6.869], [4.157, 3.034, 11.981], [8.088, 6.513, 11.677], [4.245, 7.67, 8.1], [7.83, 5.786, 5.788], [5.281, 8.561, 10.408], [1.404, 4.589, 6.652], [0.758, 6.029, 13.379], [10.304, 8.808, 11.442], [8.938, 6.659, 6.643], [8.978, 0.225, 6.871], [0.993, 1.083, 13.604], [2.813, 1.052, 8.95], [0.1, 5.477, 10.809], [2.343, 2.283, 9.881], [1.378, 1.79, 11.067], [4.034, 5.91, 11.546], [6.776, 7.243, 12.273], [8.029, 9.513, 7.429], [3.098, 7.393, 19.683], [10.223, 1.836, 24.968], [4.975, 9.669, 23.867], [1.476, 8.23, 25.391], [6.724, 1.834, 24.968], [1.248, 3.538, 20.002], [10.223, 7.085, 24.967], [4.968, 10.011, 21.834], [3.225, 8.553, 23.574], [8.473, 9.672, 23.87], [3.224, 7.082, 24.964], [3.223, 4.424, 19.915], [1.471, 5.79, 25.334], [1.474, 4.419, 23.865], [10.178, 6.139, 21.251], [8.469, 5.792, 25.34], [3.337, 0.747, 21.332], [1.472, 9.914, 21.67], [8.475, 2.984, 25.394], [10.257, 10.129, 19.531], [6.724, 3.305, 23.579], [6.641, 4.645, 19.737], [8.475, 8.234, 25.395], [4.973, 8.23, 25.393], [8.473, 4.422, 23.868], [3.615, 1.73, 19.158], [8.542, 8.738, 19.731], [6.675, 0.666, 21.236], [10.117, 4.768, 19.83], [3.224, 3.302, 23.573], [4.972, 2.981, 25.393], [5.035, 8.322, 19.249], [8.469, 0.543, 25.343], [10.212, 0.583, 23.383], [4.888, 2.029, 21.486], [1.833, 9.377, 18.032], [1.476, 2.981, 25.392], [3.22, 0.578, 23.382], [3.227, 6.009, 21.195], [8.248, 7.17, 21.021], [1.502, 7.159, 21.572], [5.02, 3.358, 20.01], [9.194, 7.543, 15.063], [9.991, 4.697, 15.548], [8.413, 5.963, 16.931], [1.475, 9.669, 23.866], [10.223, 8.557, 23.579], [6.719, 0.582, 23.383], [1.471, 0.54, 25.335], [4.974, 4.42, 23.866], [3.221, 5.828, 23.381], [8.438, 4.656, 21.741], [1.517, 3.717, 17.983], [6.724, 7.082, 24.967], [6.718, 5.831, 23.381], [6.716, 5.897, 21.31], [3.446, 9.868, 19.813], [1.416, 4.707, 21.704], [4.974, 0.539, 25.338], [4.179, 4.022, 17.236], [6.725, 8.555, 23.579], [4.979, 4.675, 21.73], [10.212, 5.832, 23.382], [8.401, 3.319, 20.089], [10.222, 0.834, 21.213], [10.224, 3.306, 23.579], [3.224, 1.833, 24.966], [1.523, 8.584, 20.091], [4.974, 5.788, 25.337], [8.57, 9.876, 21.561], [6.61, 9.688, 19.847], [1.629, 1.922, 21.219], [4.512, 9.555, 17.554], [3.738, 1.343, 16.58], [8.841, 5.461, 12.705], [8.246, 4.195, 16.414], [8.42, 2.8, 15.196], [5.214, 7.147, 20.902], [4.725, 6.687, 17.917], [2.113, 3.429, 15.345], [4.994, 5.686, 16.47], [3.22, 10.708, 18.0], [8.442, 1.886, 21.547], [9.3, 8.792, 17.621], [1.544, 1.217, 17.463], [10.546, 10.25, 17.301], [7.747, 7.882, 16.57], [1.228, 6.875, 16.155], [10.133, 2.265, 19.762], [10.314, 7.578, 19.785], [6.251, 6.996, 15.831], [6.46, 4.438, 16.07], [7.041, 7.838, 18.372], [10.539, 6.351, 15.066], [0.303, 9.102, 12.96], [8.453, 3.4, 17.941], [7.692, 0.972, 15.464], [6.692, 2.111, 19.75], [9.204, 0.868, 16.8], [6.536, 1.495, 16.614], [0.565, 9.82, 15.531], [2.682, 2.941, 16.856], [3.816, 5.944, 15.284]]}, "run_times": ["melt and quench of 2 cells with the learned potential PET-MAD, 64 runs (175 atoms): 2,221 to 6,387 s each on 4 vCPUs (AMD EPYC, Intel Xeon).", "r²SCAN relaxation, 128 runs (175 atoms): 112 to 1,471 s each on 16 vCPUs (AMD EPYC, Intel Xeon).", "HSE06 single point, 4 runs (175 atoms): 628 to 1,194 s each on 16 vCPUs (AMD EPYC, Intel Xeon)."]}